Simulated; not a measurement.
{"formula": "BaNiCuAs2", "space_group": "I-4m2", "property": "Bader charges", "method": {"name": "r²SCAN, with Bader's analysis of the density", "program": "our DFT code", "known_error": "In our tests on over 100 crystals, our DFT code's and VASP's mean charges of an element differed by 0.01 e in the median, and by about 0.3 e at most, in perchlorates, where our DFT code's match a calculation with all the electrons."}, "notes": ["A Bader charge is not an oxidation state: in a salt it's usually smaller, and in an alloy it also counts how the atoms share the space.", "Our own script averages the atoms' charges, and gives any maximum of the density on a bond between two like atoms of a non-metal or metalloid to those atoms.", "Electrons between the atoms, as in an electride, count as an atom's unless the density has a maximum there."], "structure": {"cell": {"a": 4.147, "c": 11.888}, "sites": [["Ba", "2a", 0, 0, 0], ["Ni", "2c", 0, 0.5, 0.25], ["Cu", "2d", 0, 0.5, 0.75], ["As", "4e", 0, 0, 0.3498]], "relaxed_in": "r²SCAN", "starting_structure": "a calculated one from the Alexandria database"}, "values": {"mean_charges_e": {"Ba": 1.32, "Ni": 0.06, "Cu": 0.16, "As": -0.77}, "mean_basin_volumes_Å3": {"Ba": 26.0, "Ni": 14.0, "Cu": 13.5, "As": 24.3}}, "ground_state": {"method": "r²SCAN", "program": "our DFT code", "energy_above_hull_meV_per_atom": 21, "magnetic_order": "none"}, "run_times": {"this_property": ["Our DFT code, r²SCAN single point with Bader charges (5 atoms, 864 k-points): 27 s on 4 vCPUs (AMD EPYC)."]}}